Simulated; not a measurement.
{"material": "amorphous Sn₄₈Zn₃₄In₁₈ oxide", "family": "amorphous oxide semiconductors", "design": {"base": "Sn", "second": "Zn", "second_percent": 34, "third": "In", "third_percent": 18, "fourth": null, "fourth_percent": 0}, "nominal_atomic_percent": {"In": 7.0, "O": 61.09, "Sn": 18.68, "Zn": 13.23}, "method": "One cell of this glass, which learned potentials quenched from the melt and DFT then relaxed. One cell's values scatter about the glass's. Springs kept the hot anions from pairing. So fast a quench leaves more disorder than a real glass has, and the composition may really crystallise or unmix. VASP then calculated the cells in r²SCAN+rVV10 at one k-point, without spin. A cell counts as relaxed if no force is over 0.15 eV/Å. A learned potential proposes how the ions follow a strain or a field, and directions in which it slides are pinned. That can leave one cell's modulus a fifth too high. The moduli are Voigt's averages, an upper bound. Neighbours are counted within 1.32 times the cation's usual distance to its three nearest anions, and their means are over the cations. The mean bond length averages each kind of bond's median. The formation energy is from the elements' crystals and molecules, whose runs had their own cutoff and k-meshes, with no correction. The electrons' responses are plain r²SCAN's. ε∞ is from our DFT code, by perturbation theory on a 3×3×3 mesh, with the cells as VASP had relaxed them. The ions' part of κ is VASP's, with Born charges from a finite field at one k-point. The spectrum is VASP's, of independent electrons on a 3×3×3 mesh, with the empty bands raised by HSE06's shift. Tauc's line is fitted where α is 30,000 to 200,000 per cm, and no gap is given where it ends well below the cells' lowest transitions. The index is at 633 nm, from our DFT code's ε∞, with that spectrum's dispersion.", "check_against_measurements": {"summary": "Against measurements on dense films and bulk glasses of oxides and oxynitrides, this method's mean error, and its root-mean-square error in a change, were: density 1% low and 5% (45 cases); Young's modulus 18% low and 21% (29 cases); index 1% high and 3% (34 cases); dielectric constant κ 3% low and 37% (76 cases); Tauc gap 13% low and 23% (31 cases, and 1 with no value). Over amorphous materials of all sorts, they were 1% high and 2% for 50 bond lengths, and 1% high and 13% for 53 coordination numbers. No formation energy or thermal conductivity was compared. Those cases had ε∞ from VASP's finite field at one k-point, so the index and κ with our DFT code's ε∞ haven't been compared with measurements.", "properties": {"density": {"bar": "met", "least_change_taken_as_resolved": "12%"}, "Young's modulus": {"bar": "missed, with an error in a change of 21% (23% among films), against a bar of 11% and 64% for predicting no change", "least_change_taken_as_resolved": "26%"}, "refractive index": {"bar": "missed, with an error in a change of 4.1% among films, against a bar of 3.5% and 19% for predicting no change", "least_change_taken_as_resolved": "7%"}, "dielectric constant κ": {"bar": "missed, with an error in a change of 37% (45% among films), against a bar of 15% and 90% for predicting no change", "least_change_taken_as_resolved": "57%"}, "mean bond length": {"bar": "missed, with an error in a change of 2.7% among films, against a bar of 2% and 22% for predicting no change", "least_change_taken_as_resolved": "4%"}, "mean coordination number": {"bar": "missed, with an error in a change of 13% (15% among films), against a bar of 10% and 69% for predicting no change", "least_change_taken_as_resolved": "17%"}}}, "atoms_in_the_cell": {"In": 8, "O": 63, "Sn": 19, "Zn": 13}, "density_g_per_cm3": 6.282, "youngs_modulus_gpa": 127.195, "mean_coordination": 5.4, "mean_bond_length_angstrom": 2.069, "formation_energy_ev_per_atom": -1.724, "static_dielectric_constant": 12.728, "refractive_index": 2.099, "bulk_modulus_gpa": 113.065, "shear_modulus_gpa": 48.455, "electronic_dielectric_constant": 4.189, "hse06_gap_between_levels_at_gamma_ev": 2.451, "failures": [], "structure_from_the_learned_potential": {"cubic_cell_side_angstrom": 11.02, "positions_angstrom": {"In": [[8.666, 6.857, 3.047], [8.331, 1.729, 1.938], [0.45, 7.011, 0.904], [0.12, 4.281, 3.101], [1.466, 10.133, 9.967], [9.413, 9.664, 1.346], [8.929, 2.224, 9.848], [8.929, 4.96, 0.118]], "O": [[5.935, 3.556, 8.407], [5.341, 0.914, 6.957], [8.889, 4.25, 9.182], [0.174, 5.392, 6.887], [0.136, 9.978, 4.986], [1.239, 3.903, 4.908], [7.869, 0.974, 8.635], [7.582, 6.246, 1.049], [10.15, 5.554, 1.736], [3.69, 2.078, 9.411], [3.512, 10.469, 9.63], [6.099, 9.282, 0.059], [6.67, 0.428, 2.302], [2.206, 8.817, 3.057], [1.549, 4.159, 9.728], [4.187, 7.376, 4.546], [4.282, 4.609, 10.224], [0.219, 1.699, 6.04], [6.711, 9.707, 8.316], [10.465, 6.46, 10.082], [5.782, 0.994, 10.398], [1.141, 8.148, 8.768], [1.815, 1.049, 3.758], [1.649, 10.938, 7.81], [0.176, 9.007, 0.146], [7.126, 3.179, 2.999], [9.24, 8.176, 7.571], [10.881, 2.08, 9.027], [4.306, 5.154, 2.404], [2.636, 5.593, 7.729], [9.98, 2.937, 0.561], [1.761, 0.93, 0.153], [3.184, 2.537, 6.959], [8.851, 3.506, 6.623], [4.433, 2.609, 1.011], [9.826, 0.237, 2.604], [4.018, 10.53, 1.583], [10.469, 10.388, 9.122], [6.988, 9.385, 5.845], [7.77, 6.191, 6.535], [1.518, 3.663, 1.549], [2.418, 6.568, 0.958], [8.554, 8.841, 10.444], [10.458, 8.088, 2.434], [7.757, 8.772, 2.405], [7.081, 6.526, 9.078], [4.98, 7.791, 1.941], [1.54, 7.64, 5.856], [1.502, 6.256, 3.676], [9.745, 7.646, 4.829], [6.415, 4.141, 5.845], [7.285, 1.494, 5.24], [5.417, 7.358, 6.744], [8.61, 0.456, 0.201], [9.341, 5.039, 4.271], [3.825, 4.839, 5.402], [3.643, 9.801, 6.739], [4.902, 10.169, 3.96], [7.436, 3.209, 0.185], [4.482, 2.272, 4.279], [9.835, 2.54, 3.713], [6.766, 6.213, 3.816], [9.222, 10.982, 6.501]], "Sn": [[3.274, 7.078, 2.711], [7.244, 0.24, 6.853], [5.502, 5.895, 5.281], [8.118, 3.395, 4.733], [3.597, 0.577, 7.877], [10.18, 8.383, 9.334], [5.88, 9.595, 2.055], [7.206, 10.586, 10.061], [7.506, 4.654, 7.815], [5.635, 3.068, 10.376], [3.87, 0.805, 0.137], [3.241, 3.913, 8.594], [7.216, 7.876, 7.596], [4.969, 8.98, 5.541], [10.901, 0.808, 4.186], [10.78, 0.616, 7.634], [2.008, 5.658, 5.739], [0.608, 8.196, 4.119], [0.84, 2.7, 10.921]], "Zn": [[10.818, 3.539, 6.438], [5.888, 0.946, 3.968], [1.998, 8.891, 7.211], [2.938, 10.635, 3.174], [5.094, 2.74, 6.148], [6.999, 7.564, 10.763], [5.073, 3.321, 2.759], [9.642, 6.109, 5.989], [9.395, 9.223, 5.819], [2.614, 2.512, 4.825], [0.877, 5.927, 8.73], [5.965, 6.068, 2.034], [3.104, 4.656, 0.824]]}}, "structure_relaxed_by_dft": {"cubic_cell_side_angstrom": 10.998, "positions_angstrom": {"In": [[8.646, 6.836, 3.041], [8.308, 1.739, 1.928], [0.449, 6.994, 0.908], [0.126, 4.278, 3.097], [1.472, 10.106, 9.952], [9.394, 9.647, 1.342], [8.918, 2.22, 9.819], [8.919, 4.967, 0.104]], "O": [[5.899, 3.551, 8.393], [5.336, 0.919, 6.961], [8.868, 4.243, 9.157], [0.187, 5.386, 6.901], [0.141, 9.962, 4.977], [1.224, 3.9, 4.908], [7.849, 0.983, 8.606], [7.56, 6.232, 1.037], [10.121, 5.541, 1.737], [3.654, 2.078, 9.4], [3.516, 10.439, 9.606], [6.071, 9.275, 0.052], [6.658, 0.43, 2.283], [2.203, 8.806, 3.055], [1.564, 4.162, 9.701], [4.165, 7.352, 4.538], [4.293, 4.615, 10.221], [0.222, 1.697, 6.024], [6.7, 9.681, 8.292], [10.434, 6.444, 10.066], [5.769, 0.997, 10.359], [1.139, 8.119, 8.749], [1.809, 1.053, 3.747], [1.648, 10.912, 7.792], [0.183, 8.99, 0.149], [7.095, 3.183, 2.996], [9.218, 8.16, 7.558], [10.874, 2.089, 8.994], [4.289, 5.142, 2.419], [2.669, 5.598, 7.71], [9.969, 2.937, 0.554], [1.754, 0.927, 0.155], [3.162, 2.52, 6.946], [8.825, 3.472, 6.625], [4.422, 2.593, 1.022], [9.807, 0.237, 2.594], [4.004, 10.502, 1.58], [10.447, 10.371, 9.11], [6.984, 9.358, 5.821], [7.772, 6.17, 6.531], [1.516, 3.658, 1.544], [2.416, 6.557, 0.94], [8.527, 8.821, 10.422], [10.432, 8.077, 2.428], [7.743, 8.754, 2.403], [7.044, 6.496, 9.065], [4.969, 7.769, 1.927], [1.543, 7.623, 5.837], [1.485, 6.242, 3.655], [9.723, 7.624, 4.818], [6.399, 4.132, 5.831], [7.275, 1.486, 5.218], [5.414, 7.326, 6.72], [8.602, 0.464, 0.194], [9.32, 5.026, 4.271], [3.812, 4.809, 5.386], [3.645, 9.786, 6.716], [4.898, 10.138, 3.949], [7.427, 3.211, 0.198], [4.455, 2.244, 4.276], [9.809, 2.534, 3.696], [6.745, 6.224, 3.801], [9.202, 10.961, 6.487]], "Sn": [[3.262, 7.068, 2.697], [7.23, 0.237, 6.83], [5.48, 5.87, 5.249], [8.108, 3.383, 4.723], [3.586, 0.58, 7.861], [10.157, 8.365, 9.317], [5.868, 9.571, 2.053], [7.196, 10.567, 10.035], [7.483, 4.628, 7.794], [5.628, 3.064, 10.375], [3.864, 0.799, 0.138], [3.266, 3.92, 8.577], [7.201, 7.845, 7.586], [4.962, 8.95, 5.527], [10.878, 0.809, 4.175], [10.761, 0.613, 7.615], [2.004, 5.644, 5.729], [0.601, 8.183, 4.11], [0.848, 2.701, 10.887]], "Zn": [[10.798, 3.533, 6.46], [5.872, 0.938, 3.955], [1.997, 8.876, 7.19], [2.937, 10.624, 3.178], [5.076, 2.731, 6.13], [6.949, 7.549, 10.737], [5.042, 3.307, 2.771], [9.642, 6.094, 5.988], [9.356, 9.203, 5.793], [2.595, 2.499, 4.85], [0.908, 5.942, 8.725], [5.949, 6.036, 2.01], [3.096, 4.647, 0.824]]}}, "run_times": ["r²SCAN response to a field in our DFT code, 4 runs (100 to 103 atoms): 29 to 36 s each on one H100."]}